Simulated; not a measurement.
{"formula": "SrLa2S2F4", "space_group": "I4/mmm", "property": "point defect", "of": {"defect": "Mg on La's site"}, "method": {"name": "DD-RSH-CAM supercell at one k-point, with the atoms held where r²SCAN left them after a search in PBEsol, and corrected for its size", "program": "VASP 6.6.1, with our DFT code for the band gap and the permittivities, and pydefect 0.10.1 for the correction", "known_error": "Four deep acceptors' levels were 0.4 to 1.2 eV deeper than measured."}, "notes": ["Charges from +1 to −1 were calculated, in a supercell of 81 atoms whose images lie 12.2 Å apart. There, at one mean-value k-point, away from Γ, VASP relaxed eight defect structures with PBEsol, and then, with r²SCAN, the best at each charge that the defect held. A relaxation stops, often at its first step in the second functional, once it is predicted to gain under 4 meV more in the first or 8 meV in the second, and that gain is counted. One that runs out of steps may have up to 50 meV left. The size correction (after Kumagai and Oba) uses a static permittivity of 11.3 to 14.9 by axis.", "Only the nearest neighbours are listed, so longer bonds may be left out.", "In our tests on seven alkali halides, DD-RSH-CAM's gap was within 0.45 eV of the measured one in five, and 0.8 and 1.3 eV too wide in the two fluorides. So this gap may be too wide, and levels may lie nearer one edge or both than is given.", "The remaining notes are on the crystal's structure and ground state.", "The gap in r²SCAN is typically 20 to 30% too narrow, by our tests."], "caution": "Some of these results are doubtful; see the notes after them.", "structure": {"cell": {"a": 4.062, "c": 19.747}, "sites": [["Sr", "2a", 0, 0, 0], ["La", "4e", 0, 0, 0.345], ["S", "4e", 0, 0, 0.1966], ["F", "8g", 0, 0.5, 0.0726]], "relaxed_in": "r²SCAN", "starting_structure": "a calculated one, made by putting other elements into a structure from the Materials Project or the Crystallography Open Database and relaxing it with the learned potential PET-OMat"}, "values": {"host_band_gap_eV": 3.54, "stable_charges": [0, -1], "further_charges_may_be_stable": true, "transition_levels": [{"charges": "0/-1", "above_valence_band_eV": null, "below_conduction_band_eV": null}]}, "ground_state": {"method": "r²SCAN", "program": "our DFT code", "energy_above_hull_meV_per_atom": 1, "magnetic_order": "none"}, "notes_on_the_results": {"notes": ["VASP then ran DD-RSH-CAM on two of the defect's structures and on the perfect cell, with the atoms held. Those are the states that were stable in r²SCAN or might become so, and the hybrid hasn't tested any other charge. The valence-band top is the perfect cell's highest level, moved by r²SCAN's step from its k-point to the true top, and the gap of 3.5 eV is DD-RSH-CAM's by our DFT code. DD-RSH-CAM's share of exact exchange falls from 100% at short range to 24% at long range, which is the inverse of the crystal's electronic permittivity, and is half way between at 0.4 Å.", "As the Fermi level rises through the gap, the defect's charge goes from 0 to −1. (0/−1) isn't settled: at a charge of 0, not every starting structure settled in the search for a distortion that traps its hole. It isn't known whether the defect can turn positive.", "Counting from the valence-band top, the study from r²SCAN's energies, in HSE06's gap of 2.7 eV, has (0/−1) not settled.", "At a charge of −1, it has 5 S at 2.36 to 2.72 Å, where La had 4 F at 2.60 Å and 5 S at 2.93 to 2.99 Å (of which 4 F are now 3.56 to 3.65 Å away), and lies 0.8 Å off the site.", "In DD-RSH-CAM some of the charge is in a band at a charge of 0, so that state is left out.", "Much of the conduction-band bottom lies on La, whose 4f levels r²SCAN misplaces, so the defect's levels are less sure than usual.", "These further numbers aren't settled. A state at a charge of 0 isn't counted, since some of the charge is in a band. If it is counted, then by DD-RSH-CAM's own states, at 0 and −1, (0/−1) lies 0.55 eV above the valence-band top. The energy of so spread a hole depends on the cell. At its one k-point, the perfect crystal's highest filled level lies 0.03 eV below the valence-band top, and the hole gains up to 0.37 eV by exchange with itself."]}, "run_times": {"this_property": ["Our DFT code, r²SCAN DFPT permittivity and Born charges with their ground state (9 atoms, 100 k-points, further k-points of its own for the field's response): 11 s on 16 vCPUs (AMD EPYC).", "Our DFT code, RPA@r²SCAN dielectric matrix at one q-point with its ground state (9 atoms, 9 k-points, 679 empty bands, 150 eV screening cutoff): 14 s on 16 vCPUs (Intel Xeon).", "Our DFT code, DD-RSH-CAM single point (9 atoms, 64 k-points): 7.1 min on 16 vCPUs (Intel Xeon).", "Our DFT code, DD-RSH-CAM's screened stand-in single point with band energies (9 atoms, 64 k-points, bands at 1 k-point): 6.8 min on 16 vCPUs (Intel Xeon).", "Our DFT code, r²SCAN single point (9 atoms, 64 k-points): 6 s on 4 vCPUs (Intel Xeon).", "Our DFT code, HSE06 single point with band energies (9 atoms, 64 k-points, bands at 1 k-point): 9.2 min on 16 vCPUs (Intel Xeon).", "Our DFT code, r²SCAN single point with band energies (9 atoms, 147 k-points, bands at 4 k-points): 8 s on 4 vCPUs (Intel Xeon).", "Our DFT code, r²SCAN DFPT Γ-point phonons, permittivity and Born charges with their ground state (9 atoms, 100 k-points, further k-points of its own for the field's response): 20 s on 16 vCPUs (AMD EPYC).", "pydefect, finite-size charge corrections, 13 runs: 2 to 4 s each on 4 vCPUs, summing to 35 s.", "Its runs, timed or not, include those on the perfect crystal, and the semilocal search for the defect's structures."]}}